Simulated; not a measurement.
{"reaction": "[Ba(C₃H₃O₄)(H₂O)₈]⁺ ⇌ [Ba(C₃H₂O₄)(H₂O)₆] + 2 H₂O + H⁺", "what": "Loss of a proton from Ba(II) with 1 × malonate, at a net charge of +1", "ligand": {"name": "malonate", "as_a_neutral_molecule": "C₃H₄O₄", "SMILES_without_its_movable_protons,_and_with_its_donors_numbered": "[O-:1]C(=[O:2])CC([O-:3])=[O:4]"}, "about": "An equilibrium in water at 25 °C and infinite dilution, of the sort that decides what wet etches, cleans and polishes dissolve and keep in solution. A complex here has one central atom, and is given in its lowest form found, with whatever number of bound waters that has. Ions and ligands are crossed to fill series, so many of these species would really precipitate, polymerise or react further, or form too slowly to be seen, and none of that is considered.", "series": ["Loss of a proton from M(II) with 1 × malonate, at a net charge of +1", "Loss of a proton from Ba(II) with 1 × L, at a net charge of +1", "Loss of a proton from Ba(II) with n × malonate, at a net charge of +3 − 2n", "Loss of a proton from Ba(II) with 1 × malonate, at a net charge of q"], "method": {"solvent": "There are two models of the water, both inside a continuum. The fuller one gives each solute 12 explicit outer waters, beyond any that are bound to its centre. The other has no outer waters. The continuum has no hydrogen bonds, and hydrates small or highly charged ions too weakly, so without outer waters a reaction that neutralises charge is often too favourable by many powers of ten.", "structures": "The learned potential OrbMol-v2, with a cheap continuum and corrections from DFT, searched the number of bound waters, the donors, the protons' places, the shape and the conformation. The lowest forms were then relaxed in B3LYP-D4 by PySCF, in C-PCM water with SMD's radii, with def2-SVP on H to F, def2-TZVP on heavier atoms (less the main groups' f functions), and diffuse functions on N, chalcogens and halogens. They were ranked by their free energy in ωB97M-V, the main method, less 8 kJ/mol for each bound water, which is our estimate of its gain from outer waters. The lowest was given outer waters, as were any close second and any likely form with one or two more bound waters, which may last only among outer ones. The lowest of those was then taken, by that method and the potential's vibrations, or by DFT's own where those were in doubt. It's used in every method. The model with no outer waters uses the form from which that cluster was begun, which needn't be its own lowest. Except under its clusters, a species is described below as it is with no outer waters.", "outer_waters": "The learned potential searched about 250 arrangements of the outer waters on that form, and B3LYP-D4 relaxed the whole of the likeliest cluster in which the solute keeps its protons and ligands. Its vibrations are from one-sided differences of DFT's forces, less the potential's estimate of their anharmonic error. A solute X has the chemical potential of X(H₂O)₁₂, less that of (H₂O)₁₂ at a twelfth of the liquid's concentration. One minimum so stands for the liquid's many arrangements. Bound waters may come off as it relaxes, which leaves more than 12 outer ones, and those further ones are subtracted at water's own chemical potential. The solute's conformation isn't searched again among the waters, so it may keep an inner hydrogen bond that they would really open. A free ligand, or an ion with only water's ligands, usually has the mean of two or three independent searches. Any CCSD(T) value with outer waters is ωB97M-V's, plus what CCSD(T) changes in the reaction without them, in which each proton is for this counted as H₃O⁺ less H₂O. There is none if a species has another form among the waters.", "free_energies": "All methods share the terms for nuclear motion: a rigid rotor with B3LYP-D4's unscaled harmonic vibrations, from differences of its forces, with Grimme's free-rotor entropy for modes under about 100 cm⁻¹. Small imaginary wavenumbers, which waters' nearly free turns often give, count as real. The terms include the spin's multiplicity and the symmetry number, which for a complex and its clusters is that of its donors on the nearest ideal polyhedron, halved if it's chiral and its ligand isn't. A linear complex has the whole molecule's, if that is larger. Other forms, conformers and orbital degeneracy aren't counted. Solutes are at 1 mol/L, and water is the pure liquid.", "energies": "Final energies are single points by PySCF, in the def2-TZVPD basis with density fitting, in SMD's continuum of water at 25 °C, with SMD18's radii for Br and I and at least 2 Å for each metal. Elements past Kr have def2's scalar-relativistic core potentials, and there is no other relativity, no spin–orbit coupling and no counterpoise correction. The second continuum is C-PCM, with 1.2 times the van der Waals radii (1.32 Å for H, and at least 2.4 Å for metals) and no surface tensions. The values in a vacuum are on the same structures. There most ions with two or more negative charges don't bind their last electrons, which only the basis holds in. Ba's radius in SMD is set to 2.68 Å, from Mantina and colleagues (doi:10.1021/jp8111556), in place of PySCF's default of 2.49 Å.", "water": "With outer waters, a water molecule's chemical potential is the step from (H₂O)₁₂ to (H₂O)₁₃, by the means of about 16 searches of each. Without them, it's that of one molecule in the continuum, at 55.34 mol/L.", "protons": "With outer waters, the proton's chemical potential is calculated, as the step from (H₂O)₁₂ to H⁺(H₂O)₁₂. Without them it isn't calculated: its hydration free energy is −1112.5 kJ/mol, which Tissandier and colleagues derived from measurements (as given by Kelly, Cramer and Truhlar, J. Phys. Chem. B 111, 408).", "properties": "Charges, spins and Wiberg's bond orders are of ωB97M-V's orbitals in SMD, in intrinsic atomic orbitals that are built on the free atoms' Hartree–Fock orbitals. The frontier levels are that calculation's too, where the lowest empty one is often a diffuse state, and the dipole is about the centre of mass.", "tests": "Of 464 species that were searched again with twice the starts, 13 came out over 14 kJ/mol lower with outer waters, which is 2.5 powers of ten in a constant, and 13 as much higher. The largest fall was 25 kJ/mol. Of 925 searches of outer waters on ions that had several, 1 ended over 25 kJ/mol above their middle one, or the lower of two. Such a stray is left out, but wouldn't be noticed in a complex with a ligand, which nearly always has only one. In 189 reactions with no outer waters, ωB97M-V/def2-QZVPPD was 2.9 kJ/mol from the main method on average (4.2% of their free energies' mean size). In 189 reactions with no outer waters, ωB97M-V by Psi4 was 0.9 kJ/mol from the main method on average (1.3% of their free energies' mean size).", "runs": "The runs below include those on rival forms, whose warnings needn't apply to the forms that are used."}, "results": [{"model": "with 12 outer waters", "equation": "[Ba(C₃H₃O₄)(H₂O)₈]⁺ ⇌ [Ba(C₃H₂O₄)(H₂O)₆] + 2 H₂O + H⁺", "known_error": "Against 183 pKa values of complexes and oxoacids that were measured, or follow from measured constants, ωB97M-V's values with 12 outer waters were 1.6 powers of ten off on average (26% of their mean size), with a mean error of −0.3. The other methods' average misses were: PBE0-D3(BJ) 2.2, r²SCAN-D4 2.6, CCSD(T) 2.1 (on 81). Between like-charged cases that differ only in the ion or the ligand, the 1548 changes were off by 55% of their measured mean size, and 90% of the 1221 of a power of ten or more had the right sign. Within one oxidation state, the 563 changes were off by 80% of their measured mean size, and 85% of the 362 of a power of ten or more had the right sign. The check of ωB97M-V, whose marks were 2 powers of ten, 50% and 85%, was missed. For the 50 with this case's charges, the mean error was −0.1, with a standard deviation of 2.5. For the 4 with this ion, the mean error was −0.5. Too few have this ligand to give an error for those.", "scatter": "Independent searches of one solute's outer waters scatter by about 6 kJ/mol, which here is a standard deviation of about 1.4 in the value.", "pKa": {"ωB97M-V": 6.0, "PBE0-D3(BJ)": 4.6, "r²SCAN-D4": 4.8}, "agreement": "The 3 methods agree in sign, and span 1.4, or 23% of ωB97M-V's value. They share the structures and the model of the water, whose errors aren't in that spread."}, {"model": "with no outer waters", "equation": "[Ba(C₃H₃O₄)(H₂O)₈]⁺ ⇌ [Ba(C₃H₂O₄)(H₂O)₈] + H⁺", "known_error": "Against 184 pKa values of complexes and oxoacids that were measured, or follow from measured constants, ωB97M-V's values with no outer waters were 3.7 powers of ten off on average (61% of their mean size), with a mean error of −1.6. The other methods' average misses were: PBE0-D3(BJ) 3.7, r²SCAN-D4 3.6, LC-ωPBE-D3(BJ) 3.8, CCSD(T) 4.3 (on 98). Between like-charged cases that differ only in the ion or the ligand, the 1583 changes were off by 91% of their measured mean size, and 87% of the 1256 of a power of ten or more had the right sign. Within one oxidation state, the 564 changes were off by 118% of their measured mean size, and 85% of the 363 of a power of ten or more had the right sign. The check of ωB97M-V, whose marks were 2 powers of ten, 50% and 85%, was missed. For the 50 with this case's charges, the mean error was −2.6, with a standard deviation of 3.1. For the 4 with this ion, the mean error was −2.1. Too few have this ligand to give an error for those.", "pKa": {"ωB97M-V": 6.2, "PBE0-D3(BJ)": 9.3, "r²SCAN-D4": 8.0, "LC-ωPBE-D3(BJ)": 9.5}, "agreement": "The 4 methods agree in sign, and span 3.3, or 53% of ωB97M-V's value. They share the structures and the model of the water, whose errors aren't in that spread.", "in_another_continuum": {"ωB97M-V in C-PCM": 6.7}}], "free_energy's_parts_kJ_per_mol": {"ωB97M-V energy in a vacuum": 1206.4, "ωB97M-V SMD solvation": -13.8, "the protons' cited hydration": -1112.5, "B3LYP-D4 nuclear motion, with spin and symmetry": -44.9, "total with no outer waters": 35.1, "ωB97M-V change to the model with outer waters": -0.9, "total with 12 outer waters": 34.2}, "species": [{"species": "[Ba(C₃H₃O₄)(H₂O)₈]⁺", "spin": "singlet", "coordination_number": 9, "shape": "capped square antiprismatic", "bonds_to_the_centre": [{"donor": "carboxyl O of C₃H₃O₄", "B3LYP-D4_lengths_Å": [2.787], "ωB97M-V_bond_orders": [0.05]}, {"donor": "H₂O", "B3LYP-D4_lengths_Å": [2.828, 2.831, 2.831, 2.836, 2.84, 2.861, 2.912, 2.941], "ωB97M-V_bond_orders": [0.04, 0.04, 0.04, 0.04, 0.04, 0.04, 0.03, "under 0.03"]}], "ωB97M-V_charges_e": {"Ba": 1.82, "C₃H₃O₄": -0.88, "H₂O, on average": 0.01}, "the_ligands'_movable_protons_are_on": {"carboxyl O": 1}, "most_positive_proton": {"on": "O", "ωB97M-V_charge_e": 0.423, "B3LYP-D4_bond_length_Å": 0.97}, "ωB97M-V_levels_eV": {"highest filled": -10.139, "lowest empty": 0.279}, "ωB97M-V_dipole_D": 20.59, "ωB97M-V_SMD_solvation_energy_kJ_per_mol": -395.6, "B3LYP-D4_zero_point_energy_kJ_per_mol": 660.6, "symmetry_number": 1, "searched": {"relaxations by the learned potential": 220, "constitutions ranked by DFT": 32, "forms that DFT began to relax": 9}, "other_forms": [{"form": "[Ba(C₃H₃O₄)(H₂O)₆]⁺", "spin": "singlet", "shape": "dodecahedral", "donors": {"carboxyl O of C₃H₃O₄": 2, "H₂O": 6}, "the_ligands'_movable_protons_are_on": {"carboxyl O": 1}, "free_energy_above_it_with_no_outer_waters_kJ_per_mol": {"ωB97M-V": -17.9, "PBE0-D3(BJ)": -16.2, "r²SCAN-D4": -12.4, "LC-ωPBE-D3(BJ)": -23.1}}, {"form": "[Ba(C₃H₃O₄)(H₂O)₇]⁺", "spin": "singlet", "shape": "dodecahedral", "donors": {"carboxyl O of C₃H₃O₄": 1, "H₂O": 7}, "the_ligands'_movable_protons_are_on": {"carboxyl O": 1}, "free_energy_above_it_with_no_outer_waters_kJ_per_mol": {"ωB97M-V": -7.5, "PBE0-D3(BJ)": -8.8, "r²SCAN-D4": -5.7, "LC-ωPBE-D3(BJ)": -11.3}}], "B3LYP-D4_harmonic_wavenumbers_cm⁻¹": "34i 14 22 24 31 35 39 42 50 52 57 58 60 66 74 74 78 87 90 94 102 114 133 140 143 149 152 157 168 170 175 182 186 194 198 201 201 212 227 245 258 266 288 291 300 319 324 326 373 388 432 441 475 480 493 523 659 672 745 815 915 959 962 1061 1197 1276 1300 1351 1429 1505 1548 1566 1574 1575 1581 1582 1586 1599 1620 1749 2678 3054 3134 3283 3676 3715 3765 3768 3770 3770 3772 3821 3829 3832 3842 3847 3848 3850 3850", "B3LYP-D4_atoms_Å": "Ba 0.000 0.000 0.000; O 3.502 5.403 0.284; C 2.560 4.639 0.130; O 2.178 3.820 1.093; C 1.758 4.609 -1.161; C 0.816 3.426 -1.391; O 0.501 2.715 -0.380; O 0.387 3.233 -2.550; H 1.136 5.523 -1.163; H 2.448 4.713 -2.009; O -0.911 0.849 -2.542; O -2.536 1.334 0.519; O 2.766 0.622 0.069; O 1.178 -2.152 1.432; O -2.013 -1.074 1.855; O -1.816 -2.051 -0.822; O 1.421 -1.609 -1.841; O 0.418 1.141 2.557; H 3.021 1.512 0.361; H 0.930 1.958 2.658; H -0.687 0.350 -3.341; H -2.500 2.233 0.882; H 1.438 -2.957 0.959; H 2.386 -1.706 -1.826; H -1.937 -1.258 2.803; H -2.476 -1.957 -1.526; H 0.804 -2.467 2.269; H -0.294 1.213 3.210; H 3.426 0.032 0.463; H -2.556 -0.267 1.784; H -0.476 1.736 -2.650; H -3.190 1.384 -0.195; H -2.328 -2.112 0.003; H 1.091 -2.453 -2.186; H 1.413 3.251 0.707", "forms_compared_with_outer_waters": {"about": "Each is from its own search, and as DFT left it. Their free energies are by ωB97M-V and the learned potential's vibrations, and are unsure by about 10 kJ/mol. ", "forms": [{"form": "[Ba(C₃H₃O₄)(H₂O)₈]⁺", "spin": "singlet", "shape": "tricapped trigonal prismatic", "donors": {"carboxyl O of C₃H₃O₄": 1, "H₂O": 8}, "the_ligands'_movable_protons_are_on": {"carboxyl O": 1}, "free_energy_kJ_per_mol": 0}, {"form": "[Ba(C₃H₃O₄)(H₂O)₆]⁺", "spin": "singlet", "shape": "dodecahedral", "donors": {"carboxyl O of C₃H₃O₄": 2, "H₂O": 6}, "the_ligands'_movable_protons_are_on": {"carboxyl O": 1}, "free_energy_kJ_per_mol": 8}]}, "its_clusters_with_outer_waters": [{"hydrogen_bonds_given_to_the_outer_waters": 13, "hydrogen_bonds_taken_from_them": 7, "ωB97M-V_charge_on_them_e": 0.3, "B3LYP-D4_bonds_to_the_centre_Å": {"carboxyl O of C₃H₃O₄": [2.86], "H₂O": [2.862, 2.866, 2.869, 2.88, 2.9, 2.903, 2.928, 2.945]}, "ωB97M-V_chemical_potential_less_that_with_no_outer_waters_kJ_per_mol": 7.2}], "the_first_cluster's_B3LYP-D4_atoms_Å": "Ba 0.000 0.000 0.000; O 1.910 5.964 1.023; C 1.135 5.084 0.657; O 0.634 4.226 1.516; C 0.697 4.958 -0.788; C 0.121 3.612 -1.229; O -0.310 2.825 -0.319; O 0.080 3.363 -2.452; H -0.100 5.711 -0.938; H 1.526 5.253 -1.445; O -0.514 0.760 -2.754; O -2.657 1.252 -0.207; O 2.636 1.108 0.119; O 1.390 -2.138 1.382; O -1.690 -1.230 2.050; O -1.675 -1.928 -1.330; O 1.831 -1.280 -1.795; O 0.500 1.112 2.598; H 2.815 1.608 0.945; H 1.337 1.624 2.678; H 0.085 0.366 -3.406; H -2.206 2.092 -0.409; H 1.029 -3.020 1.122; H 2.643 -1.471 -1.286; H -1.127 -1.330 2.847; H -2.382 -1.442 -1.804; H 1.180 -2.029 2.334; H -0.222 1.683 2.959; H 3.239 0.338 0.160; H -2.400 -0.593 2.290; H -0.311 1.735 -2.750; H -3.024 0.918 -1.060; H -2.108 -2.534 -0.686; H 1.437 -2.160 -2.001; H 0.124 3.523 0.971; O 3.310 4.965 3.220; H 4.230 5.264 3.150; H 2.835 5.428 2.493; O 2.985 2.313 2.626; H 3.129 3.271 2.840; H 3.631 1.827 3.160; O -4.939 0.488 -4.677; H -5.351 -0.324 -5.012; H -5.687 1.054 -4.428; O 3.772 -1.473 0.254; H 3.034 -1.833 0.805; H 4.567 -1.973 0.486; O -1.653 2.552 3.477; H -1.750 2.567 4.441; H -2.388 1.979 3.152; O 0.445 -1.271 3.852; H 0.637 -1.306 4.800; H 0.554 -0.326 3.568; O 0.360 -3.589 -2.203; H 0.433 -4.044 -1.337; H -0.438 -3.026 -2.079; O -3.156 0.051 -2.604; H -3.790 0.206 -3.341; H -2.271 0.359 -2.906; O -2.302 -3.540 0.780; H -2.186 -2.754 1.369; H -3.115 -4.011 1.075; O -3.477 0.849 2.319; H -4.433 0.841 2.472; H -3.345 1.050 1.357; O 0.229 -4.456 0.477; H -0.731 -4.259 0.636; H 0.401 -5.314 0.893; O -4.563 -4.950 1.530; H -5.387 -4.540 1.224; H -4.672 -5.026 2.491"}, {"species": "[Ba(C₃H₂O₄)(H₂O)₈]", "spin": "singlet", "coordination_number": 9, "shape": "tricapped trigonal prismatic", "bonds_to_the_centre": [{"donor": "carboxyl O of C₃H₂O₄", "B3LYP-D4_lengths_Å": [2.729], "ωB97M-V_bond_orders": [0.06]}, {"donor": "H₂O", "B3LYP-D4_lengths_Å": [2.793, 2.825, 2.841, 2.867, 2.884, 2.907, 2.927, 2.928], "ωB97M-V_bond_orders": [0.04, 0.04, 0.04, 0.04, 0.04, 0.03, 0.03, "under 0.03"]}], "ωB97M-V_charges_e": {"Ba": 1.82, "C₃H₂O₄": -1.77, "H₂O, on average": -0.01}, "most_positive_proton": {"on": "O", "ωB97M-V_charge_e": 0.423, "B3LYP-D4_bond_length_Å": 0.97}, "ωB97M-V_levels_eV": {"highest filled": -9.513, "lowest empty": 0.308}, "ωB97M-V_dipole_D": 38.4, "ωB97M-V_SMD_solvation_energy_kJ_per_mol": -409.4, "B3LYP-D4_zero_point_energy_kJ_per_mol": 631.8, "symmetry_number": 1, "searched": {"relaxations by the learned potential": 220, "constitutions ranked by DFT": 32, "forms that DFT began to relax": 9}, "other_forms": [{"form": "[Ba(C₃H₂O₄)(H₂O)₇]", "spin": "singlet", "shape": "dodecahedral", "donors": {"carboxyl O of C₃H₂O₄": 1, "H₂O": 7}, "free_energy_above_it_with_no_outer_waters_kJ_per_mol": {"ωB97M-V": -16.9, "PBE0-D3(BJ)": -17.3, "r²SCAN-D4": -15.3, "LC-ωPBE-D3(BJ)": -20.4}}, {"form": "[Ba(C₃H₂O₄)(H₂O)₆]", "spin": "singlet", "shape": "dodecahedral", "donors": {"carboxyl O of C₃H₂O₄": 2, "H₂O": 6}, "free_energy_above_it_with_no_outer_waters_kJ_per_mol": {"ωB97M-V": -21.1, "PBE0-D3(BJ)": -15.5, "r²SCAN-D4": -14.5, "LC-ωPBE-D3(BJ)": -23.2}}], "B3LYP-D4_harmonic_wavenumbers_cm⁻¹": "25i 10 17 21 28 32 35 40 49 52 55 59 64 65 71 76 81 91 101 112 115 129 133 138 139 150 168 170 183 186 190 199 201 206 216 229 231 241 247 258 260 279 293 304 307 315 362 415 458 462 476 514 528 591 606 664 698 748 816 880 928 964 982 1175 1268 1363 1412 1468 1552 1555 1564 1570 1573 1575 1577 1581 1616 1622 3050 3066 3124 3260 3579 3717 3725 3766 3766 3770 3822 3823 3824 3833 3835 3843 3845 3850", "B3LYP-D4_atoms_Å": "Ba 0.000 0.000 0.000; O -0.147 -1.004 -3.920; C -1.151 -0.369 -3.481; O -1.123 0.377 -2.458; C -2.476 -0.535 -4.207; C -3.350 -1.680 -3.656; O -2.888 -2.426 -2.742; O -4.489 -1.811 -4.172; H -3.064 0.392 -4.139; H -2.302 -0.747 -5.273; O 2.189 -1.371 1.142; O 2.397 1.407 -0.855; O 1.786 -0.958 -2.112; O -2.718 0.138 0.901; O -0.763 2.730 -0.196; O -1.061 -2.462 -0.784; O -0.825 -1.351 2.463; O 0.440 1.252 2.560; H 2.269 -1.570 2.088; H 3.102 -1.278 0.828; H 2.351 2.232 -1.361; H 2.493 0.697 -1.524; H 2.213 -1.826 -2.087; H 1.111 -1.000 -2.856; H -3.160 0.956 1.173; H -2.604 -0.375 1.720; H -1.027 3.069 -1.065; H -0.219 3.435 0.188; H -1.487 -3.025 -0.122; H -1.707 -2.416 -1.540; H -0.549 -2.233 2.757; H -0.385 -0.727 3.066; H -0.106 2.005 2.835; H 1.340 1.489 2.836", "forms_compared_with_outer_waters": {"about": "Each is from its own search, and as DFT left it. Their free energies are by ωB97M-V and B3LYP-D4's vibrations, since the learned potential's were in doubt here.", "forms": [{"form": "[Ba(C₃H₂O₄)(H₂O)₆]", "spin": "singlet", "shape": "dodecahedral", "donors": {"carboxyl O of C₃H₂O₄": 2, "H₂O": 6}, "free_energy_kJ_per_mol": 0}, {"form": "[Ba(C₃H₂O₄)(H₂O)₇]", "spin": "singlet", "shape": "capped square antiprismatic", "donors": {"carboxyl O of C₃H₂O₄": 2, "H₂O": 7}, "free_energy_kJ_per_mol": 1}, {"form": "[Ba(C₃H₂O₄)(H₂O)₆]", "spin": "singlet", "shape": "square antiprismatic", "donors": {"carboxyl O of C₃H₂O₄": 2, "H₂O": 6}, "free_energy_kJ_per_mol": 10}]}, "its_clusters_with_outer_waters": [{"its_form_in_this_cluster": {"form": "[Ba(C₃H₂O₄)(H₂O)₆]", "spin": "singlet", "shape": "dodecahedral", "donors": {"carboxyl O of C₃H₂O₄": 2, "H₂O": 6}}, "hydrogen_bonds_given_to_the_outer_waters": 9, "hydrogen_bonds_taken_from_them": 9, "ωB97M-V_charge_on_them_e": -0.03, "B3LYP-D4_bonds_to_the_centre_Å": {"carboxyl O of C₃H₂O₄": [2.738, 2.817], "H₂O": [2.832, 2.837, 2.845, 2.846, 2.867, 2.967]}, "ωB97M-V_chemical_potential_less_that_with_no_outer_waters_kJ_per_mol": -0.7}], "the_first_cluster's_B3LYP-D4_atoms_Å": "Ba 0.000 0.000 0.000; O -0.148 -0.927 -4.012; C -1.093 -0.533 -3.280; O -1.048 0.518 -2.563; C -2.344 -1.391 -3.163; C -2.312 -2.252 -1.897; O -1.343 -2.120 -1.094; O -3.262 -3.063 -1.719; H -3.243 -0.757 -3.110; H -2.452 -2.060 -4.029; O 2.530 -1.582 2.912; O 2.767 0.057 0.752; O 1.840 -0.716 -2.049; O -2.569 0.410 1.120; O -0.313 2.794 -0.381; O 0.351 -4.262 -0.734; O -0.084 -1.873 2.141; O 0.537 1.281 2.622; H 2.498 -1.112 3.778; H 2.681 -0.883 2.232; H 3.102 0.988 0.693; H 3.314 -0.449 0.132; H 2.255 -1.573 -1.775; H 1.311 -0.883 -2.860; H -2.833 1.345 0.949; H -2.477 0.323 2.089; H -0.003 2.985 -1.301; H 0.250 3.314 0.234; H 0.100 -4.513 0.180; H -0.266 -3.520 -0.926; H -0.367 -2.813 2.033; H 0.838 -1.898 2.495; H -0.208 0.965 3.182; H 1.325 0.879 3.021; O 3.019 1.785 -2.281; H 3.183 2.113 -1.372; H 2.714 0.855 -2.171; O 3.444 2.658 0.393; H 4.291 3.005 0.709; H 2.741 3.155 0.880; O -1.544 -0.172 3.694; H -1.075 -0.942 3.285; H -1.802 -0.445 4.586; O -2.966 3.011 0.267; H -2.014 3.053 0.002; H -3.077 3.710 0.928; O -3.364 -4.325 0.675; H -3.304 -3.876 -0.212; H -3.761 -5.190 0.494; O -0.891 -4.466 1.764; H -0.896 -5.074 2.517; H -1.819 -4.464 1.402; O 2.801 -3.073 -1.073; H 1.944 -3.540 -0.911; H 3.270 -3.107 -0.208; O 1.278 3.710 1.665; H 0.963 2.935 2.192; H 1.224 4.485 2.244; O 0.503 2.739 -2.996; H 1.430 2.456 -2.808; H -0.012 1.895 -2.993; O 4.028 -3.370 1.438; H 3.575 -2.778 2.082; H 4.960 -3.109 1.472; O -5.289 -3.299 -3.538; H -5.962 -3.830 -3.088; H -4.558 -3.208 -2.877; O 2.202 -0.206 5.291; H 1.280 0.096 5.299; H 2.724 0.610 5.351"}], "run_times": ["a search by a learned potential (OrbMol-v2, with a cheap continuum), with single points and forces by B3LYP-D4 in C-PCM water in PySCF, 2 runs (34 to 35 atoms): 981 to 1,107 s each on 16 vCPUs (AMD EPYC, Intel Xeon).", "relaxation of the likeliest forms by B3LYP-D4 in C-PCM water, in PySCF, 2 runs (34 to 35 atoms): 1,891 to 2,540 s each on 16 vCPUs (AMD EPYC, Intel Xeon).", "a search by a learned potential (OrbMol-v2, with a cheap continuum), with single points by B3LYP-D4 in C-PCM water in PySCF (3 atoms): 18 s on 8 vCPUs (AMD EPYC).", "relaxation of the likeliest forms by B3LYP-D4 in C-PCM water, in PySCF (3 atoms): 17 s on 4 vCPUs (AMD EPYC).", "vibrations by B3LYP-D4 in C-PCM water, in PySCF (3 atoms): 5 s on 4 vCPUs (AMD EPYC).", "def2-TZVPD single points in PySCF, in four functionals in SMD water, and in ωB97M-V also in C-PCM and a vacuum, 2 runs (3 to 26 atoms): 11 to 1,714 s each on 4 vCPUs (AMD EPYC).", "def2-TZVPD single points in PySCF, in four functionals in SMD water, and in ωB97M-V also in C-PCM and a vacuum, 7 runs (28 to 35 atoms): 870 to 1,821 s each on 8 vCPUs (AMD EPYC, Intel Xeon).", "vibrations by B3LYP-D4 in C-PCM water, in PySCF, 3 runs (32 to 35 atoms): 707 to 1,791 s each on 32 vCPUs (AMD EPYC).", "vibrations by B3LYP-D4 in C-PCM water, in PySCF, 3 runs (28 to 31 atoms): 1,173 to 2,511 s each on 16 vCPUs (AMD EPYC).", "a search of outer waters by a learned potential (OrbMol-v2, with a cheap continuum), 6 runs (64 to 71 atoms): 1,355 to 2,520 s each on 32 vCPUs (AMD EPYC).", "relaxation with outer waters by B3LYP-D4 in C-PCM water, in PySCF, 6 runs (64 to 71 atoms): 1,589 to 3,063 s each on 32 vCPUs (AMD EPYC).", "def2-TZVPD single points in PySCF, in three functionals in SMD water, 3 runs (64 to 67 atoms): 1,465 to 2,198 s each on 32 vCPUs (AMD EPYC, Intel Xeon).", "def2-TZVPD single points in PySCF, in three functionals in SMD water, 3 runs (70 to 71 atoms): 1,045 to 1,248 s each on 60 vCPUs (Intel Xeon).", "vibrations with outer waters by B3LYP-D4 in C-PCM water, in PySCF, 23 runs (64 to 71 atoms): 2,273 to 6,311 s each on 32 vCPUs (AMD EPYC, Intel Xeon).", "a search for forms with more bound waters by a learned potential (OrbMol-v2, with a cheap continuum), with single points by B3LYP-D4 in C-PCM water in PySCF (34 atoms): 244 s on 8 vCPUs (AMD EPYC)."]}